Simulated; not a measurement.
{"formula": "ZrGeSb", "space_group": "P4/nmm", "property": "Mössbauer parameters", "of": {"nucleus": "121Sb"}, "method": {"name": "r²SCAN", "program": "dft", "known_error": "In our tests its isomer shifts missed 16 measured ones by 0.5 mm/s on average, and its quadrupole couplings missed 83 measured ones of various elements, three of them Sb's, by 10% in the median."}, "notes": ["The parameters are for atoms at rest. The coupling is eQVzz, for a tabulated quadrupole moment Q of −543 mb (Stone, IAEA, INDC(NDS)-0833, 2021).", "The isomer shift is against InSb, from the density at the nucleus by a straight line that is fitted to measured shifts. In our tests that line put InSb itself at +0.47 mm/s, and not at zero. How well it ranks similar crystals hasn't been tested.", "Spin–orbit coupling is left out, which can move the gradients at and beside Sb. In our tests it moved some heavy elements' by next to nothing, and Bi's in Bi₂Se₃ by over half."], "values": {"sites": {"Sb": {"isomer_shift_mm_per_s": 0.34, "quadrupole_coupling_mm_per_s": -3.01, "Vzz_1e21_V_per_m2": 6.86, "asymmetry": 0, "Vzz_axis": "along c (towards a neighbouring Zr)"}}}, "structure": {"origin_choice": 2, "cell": {"a": 3.826, "c": 8.687}, "sites": [["Zr", "2c", 0.25, 0.25, 0.2496], ["Ge", "2a", 0.75, 0.25, 0], ["Sb", "2c", 0.25, 0.25, 0.6113]], "relaxed_in": "r²SCAN", "starting_structure": "a calculated one from the Materials Project"}, "ground_state": {"method": "r²SCAN", "program": "dft", "energy_above_hull_meV_per_atom": 0, "magnetic_order": "none"}, "notes_on_the_results": {"notes": ["By Löwdin's projections, Sb's valence shell holds 1.60 s and 3.48 p electrons, of which the p orbital along the axis of Vzz holds 1.14 electrons, and the two across it 1.17 each on average. These counts move charge from anions to cations, so they compare only between sites with like neighbours, and to about 0.03 electron. So small an imbalance says little about the gradient. In a few test crystals an s electron was worth about −19 mm/s of shift, and a p electron +1."]}, "run_times": {"this_property": ["r²SCAN single point with electric field gradients (6 atoms, 3,072 k-points): 5 s on 16 vCPUs (AMD EPYC).", "r²SCAN single point with electric field gradients (6 atoms, 1,440 k-points): 9 s on 4 vCPUs (AMD EPYC).", "r²SCAN single point (6 atoms, 648 k-points): 7 s on 4 vCPUs (AMD EPYC).", "Together these used 2.4 vCPU-minutes."]}}